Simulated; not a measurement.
{"formula": "LiSn2As2", "space_group": "R-3m", "property": "sound speeds, the Debye temperature, and rough estimates of the thermal conductivity", "method": {"name": "Christoffel's equation for sound, starting from the crystal as relaxed in r²SCAN+rVV10", "program": "dft", "run_in": "r²SCAN+rVV10", "by_quantity": ["Debye temperature, longitudinal speed of sound, transverse speed of sound: r²SCAN+rVV10, from the elastic constants"], "in_general": "The elastic constants, from strained cells in the ground state's own method, give the speeds and the Debye temperature. Cahill's model gives the conductivity of a glass, and Slack's formula a rough one for the crystal, with no scattering calculated and the anharmonicity guessed from Poisson's ratio. In our test on 51 measured crystals, with r²SCAN's elastic constants, Slack's was typically off by a factor of 2.6, either way. The ground state's own program gives the stresses. Our own scripts fit the elastic constants to them, and apply the published formulas.", "caveats": ["The real crystal has Sn in place of some of this Li. This is the ideal LiSn₂As₂."]}, "structure": {"cell": {"a": 3.986, "c": 25.369}, "sites": [["Li", "3a", 0, 0, 0], ["Sn", "6c", 0, 0, 0.2142], ["As", "6c", 0, 0, 0.3978]], "relaxed_in": "r²SCAN+rVV10", "starting_structure": "a calculated one, made by putting other elements into a structure from the Materials Project or the Crystallography Open Database and relaxing it with the learned potential PET-OMat"}, "values": {"longitudinal_sound_speed_of_a_polycrystal_in_km/s": 3.44, "shear_sound_speed_of_a_polycrystal_in_km/s": 1.81, "Debye_mean_of_the_sound_speeds_in_km/s": 1.93, "highest_sound_speed_in_any_direction_in_km/s": 4.22, "lowest_sound_speed_in_any_direction_in_km/s": 1.26, "acoustic_impedance_of_a_polycrystal_in_MRayl": 19.3, "Debye_temperature_from_the_elastic_constants_in_K": 202, "least_lattice_thermal_conductivity_at_300_K_by_Cahill's_model_in_W/(m_K)": 0.46, "lattice_thermal_conductivity_at_300_K_by_Slack's_formula_in_W/(m_K)": null}, "notes_on_the_results": {"notes": ["Sound, from the elastic constants by the DFT code's r²SCAN+rVV10: in a polycrystal 3.44 km/s lengthwise and 1.81 in shear, from a bulk modulus of 41.9 GPa, a shear modulus of 18.4 GPa and a density of 5.63 g/cm³. Its acoustic impedance is 19.3 MRayl.", "The three waves' speeds in km/s are 4.17, 2.44 and 1.26 along a; 2.95, 1.45 and 1.45 along c. Over all directions they range from 1.26 to 4.22.", "Debye temperature: 202 K, from a mean speed of 1.93 km/s, which is over the single crystal's directions and weights the slowest waves most.", "Cahill's model gives 0.46 W/(m K) at 300 K for the conductivity that its lattice would have as a glass, which is roughly the least that it could have.", "In r²SCAN+rVV10 it is a metal, whose electrons carry and scatter heat, so Slack's estimate is left out."]}, "run_times": {"this_calculation": ["r²SCAN+rVV10 relaxation in a fixed cell for the elastic constants, 4 runs (5 atoms, 17×17×17 k-mesh): from 3.5 min to 7.4 min (both of those: 5 steps) on 16 vCPUs, summing to 18 min."]}}